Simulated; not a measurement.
{"step": "Ti(CH3)2(Cp)* → Ti(CH3)2* + (Cp)*", "abbreviations": {"Cp": "cyclopentadienyl, C5H5"}, "face": "C54-TiSi₂(131)", "about": "Part of a network of reactions for the thermal atomic layer deposition of TiSi2 on itself. The slab was cut from the crystal at rev-vdW-DF2's lattice (a = 4.805, b = 8.267, c = 8.541 Å), and is 7.5 Å thick, with its lowest 50% of atoms held and Si and Ti outermost. In rev-vdW-DF2 its surface energy is 10% above that of the lowest face that was tried, (111), at chemical potentials midway between those of the film's equilibria with its two neighbouring solids. In rev-vdW-DF2's tests of this slab with Cl, CO and an adatom, a finer k-mesh than the energies' moved an energy of adsorption by up to 0.01 eV (0.8%), a wider cell (where the site was the same) by 0.008 eV (0.5%), and more held layers by 0.01 eV (0.7%), where the percentages are of those energies' mean size. By rev-vdW-DF2's static energies this ending would take up more Si even at the film's Si-poor limit, so a lone fragment here binds to a face that would probably be partly covered. The film is taken to be this form of the crystal, though it may grow in another, or be amorphous.", "method": "Plane-wave PAW DFT in our DFT code. rev-vdW-DF2 made the structures and vibrations, from starts that learned potentials proposed, and r²SCAN+rVV10, optB88-vdW and RPBE are single points on those structures. optB88-vdW is close kin to rev-vdW-DF2, so their agreement shows little, and RPBE has no dispersion, so it binds large fragments too weakly. A star marks what is adsorbed. Each fragment is alone in its cell on a clean face, where a film that grows is crowded and rough. Energies are electronic, with no zero-point energy unless they say so. The slab is Ti24Si48, with its lowest 36 atoms held, in a cell of 1.11 nm² by 25 Å, with a dipole correction. Its k-mesh is 2×2 shifted for structures and 3×3 shifted for energies, which are extrapolated from a Gaussian smearing of 0.2 eV. Each energy had a search for lower electronic states. rev-vdW-DF2's also tested for a magnet, and the other methods have spin only where it found one. Wavenumbers are with the slab held still, so by the reduced mass the stretch of a bond to one of its atoms is too low, by up to about half where that atom is much the lighter. Reactants and products are each at their lowest found, and apart, from runs that aren't among those timed here. Atoms count as bonded within 1.22 times the sum of their covalent radii plus 0.1 Å, and hollows of different stacking aren't told apart.", "search": "The learned potential PET-MAD began 32 scans, and refined the lowest, which it also tried at 24 other places. Another learned potential climbed from 32 copies of the lowest tops. DFT tried 2 of the lowest paths, and a lower one may exist. Moves between sites and conformers are taken to be faster than the step. One calculator jumped between all these structures, which is the likely cause of any warning on its trajectory's energy.", "known_errors": ["Against 15 barriers of small molecules on Ru, Rh, Ir and NiAl, derived from measurements (three are those of functionals that match molecular beams, one of them RPBE), the mean absolute error was 0.41 eV (46% of the mean size) in rev-vdW-DF2, 0.50 (55%) in r²SCAN+rVV10, 0.35 (39%) in optB88-vdW and 0.16 (18%) in RPBE. On average rev-vdW-DF2 put the 7 from the gas 0.56 eV (77%) too low, the 5 splittings on the surface 0.29 eV (31%) too low and the 3 recombinations 0.28 eV (22%) too high. In rev-vdW-DF2, 29 differences between them of over 0.2 eV (0.87 on average) were 58% off, and 86% had the right sign. So rev-vdW-DF2 missed our pass mark (0.2 eV and 25%, with differences under 50% off and 85% right in sign). RPBE met it. Trends between faces are barely tested. No measured case had a halogen, a precursor or a large ligand, or was on Mo or a silicide.", "In all 26 whole reactions that were checked against tabulated enthalpies (of metal halides, carbonyls and RuO₄), all four methods put the way from the gaseous precursor to the film too far uphill, by a mean 1.6 to 1.9 eV a molecule (47% to 57% of the mean size). Their spread doesn't show this error, and how it's shared among the steps is unknown.", "A random 162 steps were searched again on PET-MAD alone, about three times as hard and from another seed. In rev-vdW-DF2 its top was over 0.1 eV lower (about 14% of a typical barrier) in 24, and that much higher in 11. Only 10 of the lower ones were converged saddles that lead to the products, and those were at most 0.5 eV lower.", "As a test of the program alone, VASP made r²SCAN+rVV10 single points on the same structures for 1099 steps of smaller fragments without spin. Its barriers differed from our DFT code's by a mean 0.004 eV (0.6% of their mean size), and by at most 0.03."], "outcome": "The top is a saddle that was converged on DFT's forces, with a negative curvature along its mode. DFT relaxations from its two sides gave the structures before and after it. Those could stop at 0.05 eV/Å, so either may be a shelf and no true minimum. It's the highest point of a path of several stages, not all of which DFT followed.", "top_above_the_reactants_eV": {"rev-vdW-DF2": 1.39, "r²SCAN+rVV10": 1.45, "optB88-vdW": 1.47, "RPBE": 1.68, "range": "0.29 eV, 19% of their mean size (0.08 eV without RPBE)"}, "reaction_energy_eV": {"rev-vdW-DF2": -0.48, "r²SCAN+rVV10": -0.4, "optB88-vdW": -0.49, "RPBE": -0.53, "range": "0.13 eV, 27% of their mean size (0.09 eV without RPBE)", "signs": "agree"}, "rates": {"about": "By transition-state theory, at kT/h over the highest in free energy of the top and the two sides, with no tunnelling, diffusion or count of equivalent paths. Where two fragments meet, a constant is per site, and is to be multiplied by both coverages. The adsorbate's atoms vibrate harmonically on a rigid slab, with imaginary modes and those under 50 cm⁻¹ raised to that, which understates the entropy of what is loosely bound.", "°C": [200, 300, 400], "forward": {"rev-vdW-DF2_zero_point_change_to_the_top_eV": -0.2, "rev-vdW-DF2_prefactor_over_the_top_at_300_°C_per_s": "8.6e+12", "log10_rate_constant_per_s": {"rev-vdW-DF2": [0.2, 2.5, 4.2], "r²SCAN+rVV10": [-0.5, 2.0, 3.7], "optB88-vdW": [-0.7, 1.8, 3.5], "RPBE": [-2.9, 0.0, 2.0], "range": [3.1, 2.5, 2.2], "range_without_RPBE": [0.9, 0.7, 0.7]}}, "backward": {"rev-vdW-DF2_zero_point_change_to_the_top_eV": -0.15, "rev-vdW-DF2_prefactor_over_the_top_at_300_°C_per_s": "1.7e+12", "log10_rate_constant_per_s": {"rev-vdW-DF2": [-6.2, -3.0, -0.7], "r²SCAN+rVV10": [-6.0, -2.8, -0.5], "optB88-vdW": [-7.3, -3.8, -1.4], "RPBE": [-9.8, -5.9, -3.2], "range": [3.8, 3.1, 2.7], "range_without_RPBE": [1.3, 1.0, 0.9]}}}, "in_rev-vdW-DF2": {"apart": {"Ti(CH3)2(Cp)*": "Ti to 3 Si and 2 Ti; C to 1 Ti (×2); H to 1 Ti (×2); C to 1 Si", "Ti(CH3)2*": "Ti to 3 Si and 2 Ti; C to 1 Ti (×2)", "(Cp)*": "C to 1 Ti (×5)"}, "along_the_path": {"before": {"eV_against_the_top_on_the_structures_mesh": -0.11, "parting_Ti1–C10_Å": 2.43, "bonded": "Ti to 3 Si and 2 Ti; C to 1 Ti (×3); C to 1 Si; C to 1 Si and 1 Ti (×2)"}, "top": {"eV_against_the_top_on_the_structures_mesh": 0.0, "parting_Ti1–C10_Å": 2.44, "bonded": "Ti to 3 Si and 2 Ti; C to 1 Ti (×3); C to 1 Si and 2 Ti; C to 1 Si"}, "after": {"eV_against_the_top_on_the_structures_mesh": -0.17, "parting_Ti1–C10_Å": 3.18, "bonded": "Ti to 3 Si and 2 Ti; C to 1 Ti (×3); C to 1 Si and 2 Ti; H to 1 Ti; C to 1 Si"}}, "at_the_top": {"bonds_to_the_slab_Å": {"Ti1–Si(s)": [2.49, 2.64, 2.65], "Ti1–Ti(s)": [2.98, 3.0], "C2–Ti(s)": [2.27], "C6–Ti(s)": [2.32], "C14–Ti(s)": [2.58], "C16–Si(s)": [2.06], "C16–Ti(s)": [2.54, 2.62], "C18–Si(s)": [1.99]}, "own_bonds_Å": {"Ti1–C2": 2.26, "Ti1–C6": 2.24, "Ti1–C10": 2.44, "Ti1–C12": 2.5, "C10–C12": 1.43, "C12–C14": 1.43, "C14–C16": 1.46, "C10–C18": 1.5, "C16–C18": 1.57}, "bader_charge_e": -1.2, "bader_charges_e": {"Ti1": 1.42, "C2": -0.56, "C6": -0.55, "C10": -0.22, "C12": -0.16, "C14": -0.14, "C16": -0.5, "C18": -0.5}, "work_function_eV": {"clean": 4.38, "with_it": 3.55}, "d_band_centre_of_the_bonded_atoms_when_clean_eV": 1.02, "largest_move_of_a_slab_atom_Å": 0.46, "wavenumbers_cm-1": "52i 91 118 127 154 156 176 186 192 222 245 273 286 297 310 368 388 465 502 514 540 547 554 586 660 701 724 776 812 838 895 961 986 1030 1053 1124 1183 1186 1194 1259 1328 1332 1345 1352 1374 1382 2635 2742 2743 2844 2875 2963 2971 2986 3014 3065 3124", "structure_Å": "Ti1 0.00 0.00 1.51; C2 -0.77 -1.98 2.27; H3 -1.74 -1.92 2.80; H4 -0.61 -3.07 2.06; H5 0.04 -1.80 3.02; C6 2.02 0.54 2.31; H7 1.45 1.12 3.06; H8 2.93 1.18 2.15; H9 2.40 -0.37 2.80; C10 -1.17 2.05 2.12; H11 -0.35 2.33 2.79; C12 -2.09 1.00 2.45; H13 -1.92 0.20 3.18; C14 -3.40 1.29 1.96; H15 -4.29 0.76 2.31; C16 -3.44 2.65 1.43; H17 -4.24 3.32 1.84; C18 -1.96 3.17 1.51; H19 -1.85 4.15 1.99; Si(s) 1.05 -1.19 -0.60; Si(s) -1.62 -0.01 -0.59; Si(s) 0.11 1.84 -0.17; Ti(s) -1.08 -2.37 0.05; Ti(s) 2.52 0.77 0.06; Ti(s) -4.13 1.16 -0.51; Ti(s) -5.04 4.05 -0.10; Si(s) -2.60 3.18 -0.38"}}, "run_times": ["a search for a fragment's poses with the learned potential PET-MAD (91 atoms): 866 s on 16 vCPUs (AMD EPYC).", "a search for a step's saddles with the learned potential PET-MAD (91 atoms): 2,088 s on 16 vCPUs (AMD EPYC).", "rev-vdW-DF2 search for a saddle and its ends in our DFT code, with the learned potential PET-MAD choosing the steps, 2 runs (91 atoms): 803 to 954 s each on 16 vCPUs (AMD EPYC, Intel Xeon).", "rev-vdW-DF2 relaxation of a slab in our DFT code (72 atoms): 31 s on 16 vCPUs (AMD EPYC).", "rev-vdW-DF2 single point on a slab in our DFT code, with a search for lower electronic states, 3 runs (72 to 91 atoms): 14 to 653 s each on 16 vCPUs (AMD EPYC, Intel Xeon).", "r²SCAN+rVV10 single point on a slab in our DFT code, with a search for lower electronic states, 2 runs (72 to 91 atoms): 104 to 114 s each on 16 vCPUs (AMD EPYC).", "optB88-vdW single point on a slab in our DFT code, with a search for lower electronic states, 2 runs (72 to 91 atoms): 31 to 54 s each on 16 vCPUs (AMD EPYC, Intel Xeon).", "RPBE single point on a slab in our DFT code, with a search for lower electronic states, 2 runs (72 to 91 atoms): 32 to 40 s each on 16 vCPUs (AMD EPYC, Intel Xeon).", "searches for saddles and their ends with a learned potential, and not DFT (91 atoms): 34 s on one shared H100.", "rev-vdW-DF2 force constants of an adsorbate by finite differences in our DFT code, 4 runs (91 atoms): 284 to 596 s each on 16 vCPUs (AMD EPYC, Intel Xeon)."]}